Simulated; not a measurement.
{"title": "A matched pair for the selective deposition of Mo: Mo(CO)₆, with BuSH as the inhibitor, on TiN(100) and on SiO₂", "precursor": "Mo(CO)₆ [hexacarbonylmolybdenum]", "inhibitor": "BuSH [butanethiol]", "co-reactant": "H₂ [hydrogen]", "series": ["Selective deposition: each precursor, after BuSH [butanethiol], on two surfaces. The first is bare TiN(100), and the second is amorphous SiO₂ with 4.1 OH per nm²", "Selective deposition: Mo(CO)₆ [hexacarbonylmolybdenum], after each inhibitor, on two surfaces. The first is bare TiN(100), and the second is amorphous SiO₂ with 4.1 OH per nm²"], "method": "Plane-wave PAW DFT, on periodic slabs. Learned potentials quenched any glass and proposed the poses and paths, and r²SCAN+rVV10 refined the lowest, so it gives the structures, bond lengths and charges. The other functionals' energies are single points on those structures, with hybrids only where the slab has a gap. A lower pose or path may exist, and only a few sorts of first reaction were searched. On a layer those were up to three sorts at what is left of the surface, and one attack on the inhibitor.", "known_errors": "Such calculations failed our test of whether they predict a measured selectivity. A kinetic rule, which we fixed beforehand, turned their energies into a call of growth on one surface, on the other, or with no selectivity. It was right for 22 of 50 published cases (44%), where always saying “no selectivity” is right for 25. Of the 25 selective cases it got 6 and had 3 backwards, and it called 9 of the other 25 selective. Where all the functionals agreed it was right for 19 of 38. On 24 further cases it got 11, as does that same guess. This tests the slabs, the energies and that rule together, and says nothing of any one energy's accuracy. The simpler comparisons of rates that are given here weren't tested themselves, and neither they nor the methods' agreement should be read as a forecast of whether or where a film grows. Each surface is one small, ideal patch, which is taken to stay as it is. A rate is that of the most reactive site that was found, however scarce, so a face with few such sites can seem as reactive as one with many. Steps, grain boundaries, dirt, later reactions, the precursor's decomposition in the gas and the growth of nuclei are left out, so a ratio of first steps' rates isn't a film's selectivity. This method's transition states missed our check against measurements: r²SCAN+rVV10 put 18 of 19, mostly of small molecules on silicon and metals, lower against the gas than experiments do, and was off by 0.38 eV on average (76% of their mean size, or 3.7 decades in a rate at 250 °C), and rev-vdW-DF2 by 0.30 eV (59%). A second check judged r²SCAN+rVV10's mean errors by pass marks that we fixed beforehand. Its measurements are mostly of small molecules, and its desorptions mostly of weakly bound ones, near 200 K. The 55 free-energy barriers to desorption from metals were 22% off, mostly too high, which passes, but is no better than guessing one value for all (rev-vdW-DF2 was 30% off, mostly too low, and misses). Without Au and Ag r²SCAN+rVV10's error is 32%, which would miss. The 31 on bare oxides and graphite were 18% off, which passes (rev-vdW-DF2 was 29% off, and misses). The 20 prefactors of desorption were 1.5 decades off, mostly too high, which only just passes, but is no better than guessing one value for all. The 16 free-energy barriers to a first reaction on metals were 26% off, mostly too low, which misses (rev-vdW-DF2 was 26% off, mostly too low, and misses). The 14 free-energy barriers to a layer's decomposition on metals were 51% off, mostly too high, which misses, and is no better than guessing one value for all (rev-vdW-DF2 was 50% off, and misses). The worst was four times too high, in a perfect layer that left its fragments no free site, and 3 more layers gave no value. The 10 chances that a precursor reacts at a collision were 4.2 decades off, too high in 8, which misses, and is no better than guessing one value for all (rev-vdW-DF2 was 4.0 decades off, too high in 8, and misses). About half of those references are our estimates from the dose that saturates a face, whereas the calculation is for its best site. The 12 chances that H₂ or CH₄ reacts at a collision with a metal were 1.6 decades off, too high in 12, which passes (rev-vdW-DF2 was 1.0 decades off, too high in 10, and passes). The 43 full layers' densities were 27% off, which misses. On metals the outcome was right for 42 of 43 molecules that react on heating, and 18 of 27 that leave whole, which misses. Another 5 of its slowest cases hadn't ended. No rate was checked for a precursor of Mo, Ru or Hf, on a native oxide, or for any precursor on a layer. The SiO₂ slab isn't in its lowest form. The values here count from the slab as it was prepared, unless they say otherwise.", "definitions": "Energies are electronic ones, in eV, with no zero-point term. A binding energy, a top and a reaction energy count from the surface and the molecule apart, and are negative where they lie lower. A reaction's top is its highest saddle, or what stands in for one, and its products may lie higher still. Its barrier is that top above the whole molecule's bound state, as it's given. No barrier was searched between that state and the gas or a path's start, so the desorption barrier is taken as the binding's size. A reaction's values are those of the site where its path was followed, and its product may lie lower at another. A table of the fastest reaction's rates takes each method's own fastest at each temperature. But on a layer each reaction's way in from the gas was followed too, and gives the top where it's the harder step. A layer's loss counts from the intact layer, with any co-reactant apart. It's that of one of the better-held molecules, so a weaker one may go sooner, and the last ones later. A method that has no value for it is given r²SCAN+rVV10's in the fates. Those and the uptakes are a freshly dosed layer's, before any co-reactant. A star marks what is bound to the surface, and ·H a molecule or ligand that has taken up a hydrogen.", "rates": {"about": "Rates are by transition-state theory, from each named method's energies on r²SCAN+rVV10's structures, with a value for each temperature. The spread is the range of the methods' logarithms. rev-vdW-DF2 and optB88-vdW are close kin, so their agreement shows little. Gases are ideal, with their translation, rigid rotation, symmetry number and spin. Calculated vibrations are r²SCAN+rVV10's harmonic ones, of the whole molecule and of the surface's light atoms that it engages. A small imaginary one counts as real, and any under 50 cm⁻¹ is raised to that. Estimated vibrations come from a rule of ours, which turns a gas's rigid motions into soft vibrations and is fitted to calculated ones, so their prefactors are only typical ones. On 919 calculated states, most of them outside that fit, it misses the free energy's thermal part by 12% on average (about 13-fold in a rate at 280 °C), and by far more with bulky ligands, so it's shifted to match a like calculated state where there is one. For a bulky precursor that is bonded or reacting on an insulator's layer, that shift instead comes from fits of ours to how tightly its structure is held, made on about 4,000 calculated states. With each face left out in turn, they miss those states' thermal part by 5% on average (about threefold in a rate at 250 °C). They're less sure in the most crowded states, and at a top that is no saddle. On a conductor's layer the same fits are used, and are less sure, since they were made on insulators. They're corrected there by half of their mean miss on the clean face, for that precursor or else for others. Every site is taken to cover 0.2 nm², to match the calculated one, to ignore its neighbours and to trap each molecule that strikes it while it's empty. Desorption follows from that by detailed balance. “At once” marks a constant over kT/h, about 10¹³ s⁻¹, where this theory fails and no spread is given. A reaction's rate is how fast an unreacted site is converted for good, if that were its only reaction. A product can fall back until its by-product leaves, or until a further step uses it up, which is assumed to take a second. Only the time that a site spends unreacted is counted, so a rate can exceed that step's. A layer's group that leaves as a molecule counts as lost only once it's in the gas. An H atom that splits off an arriving molecule on a metal is assumed not to return. The rate includes the wait for a molecule, so it can't exceed the collisions, and methods that all reach that limit may still differ on the barrier. Tunnelling, other conformers and a weakly bound molecule's free gliding are left out, so the spread isn't the whole error. These are single steps on an ideal face, and not rates of growth.", "celsius": [150, 250, 350], "pressures_Pa": {"precursor": 10, "inhibitor": 100, "co-reactant": 100}}, "surfaces": {"TiN(100)": {"is": "bare TiN(100)", "work_function_eV": {"r²SCAN+rVV10": 2.79}}, "SiO₂": {"is": "amorphous SiO₂ with 4.1 OH per nm²", "note": "This is one patch of 1.5 nm² of one glass, whose sites differ from each other and from other patches'. It has strained small rings, and hollows about 5 Å deep.", "slab's_band_edges_from_the_vacuum_eV": {"r²SCAN+rVV10": {"highest_filled": -8.15, "lowest_empty": -1.93}, "HSE06-D3(BJ)": {"highest_filled": -9.09, "lowest_empty": -1.75}}}}, "precursor_on_the_clean_surfaces": {"TiN(100)": {"whole_molecule": {"held_by": "2 bonds between its C and the face's Ti and 4 bonds between its O and the face's Ti", "shortest_distances_Å": {"its C to the face's Ti": 2.12, "its O to the face's Ti": 2.11}, "its_most_stretched_bond": "Mo–C, by 9%", "bader_charge_of_the_bound_molecule_e": -1.31, "binding_energy_eV": {"r²SCAN+rVV10": -1.66, "rev-vdW-DF2": -1.1, "optB88-vdW": -1.33, "spread": "0.56 eV (34%)"}, "vibrations": "calculated", "desorption": {"log10_prefactor_per_second_at_250_C": 19.5, "log10_rate_constant_per_second": {"r²SCAN+rVV10": [0.3, 4.0, 6.5], "rev-vdW-DF2": [7.0, 9.4, 11.0], "optB88-vdW": [4.2, 7.2, 9.1], "spread": [6.7, 4.5]}}}, "fastest_reaction_by_r²SCAN+rVV10_at_250_C": {"equation": "Mo(CO)₆ → Mo(CO)₅* + CO* (one of its paths)", "doubts": ["Some of these results are doubtful; see the notes after them."], "sort": "scission of its Mo–CO bond", "lengths_at_its_top_Å": {"Mo–C, parting": 2.5}, "bader_charge_of_the_gas's_atoms_at_its_end_e": -1.59, "reaction_energy_eV": {"r²SCAN+rVV10": -2.49, "rev-vdW-DF2": -1.81, "optB88-vdW": -2.11, "spread": "0.68 eV (27%)"}, "vibrations": "calculated", "log10_prefactor_per_second_at_250_C": 13.7, "notes_on_the_results": {"doubts": ["Its saddle is DFT's version of a proposed path's top, and wasn't joined to the reactants and the product, so a higher one may lie on the way.", "Its reaction energy is that of a lower form of the product, to which no way was calculated."]}}, "other_reactions": [{"equation": "Mo(CO)₆ → MoC₆O₆*, with new covalent bonds", "no_result": "DFT followed it, but its top, its product or its rate was unsound, so its values are left out. As calculated it wasn't clearly faster than those that are given, though it might be."}, {"equation": "Mo(CO)₆ → Mo(CO)₅* + CO* (one of its paths)", "doubts": ["Some of these results are doubtful; see the notes after them."], "r²SCAN+rVV10": {"reaction_energy_eV": -2.49}, "notes_on_the_results": {"doubts": ["Its saddle is very loose, or another motion's.", "Its reaction energy is that of a lower form of the product, to which no way was calculated."]}}]}, "SiO₂": {"cell": "1.45 nm², 101 atoms before the gas, 1×1 k-points and 540 eV", "whole_molecule": {"held_by": "2 hydrogen bonds between its O and the face's H", "shortest_distances_Å": {"its O to the face's H": 1.9}, "bader_charge_of_the_bound_molecule_e": 0.0, "binding_energy_eV": {"r²SCAN+rVV10": -0.76, "rev-vdW-DF2": -0.64, "optB88-vdW": -0.95, "HSE06-D3(BJ)": -0.89, "ωB97M-V": -0.78, "spread": "0.31 eV (41%)"}, "vibrations": "calculated", "desorption": {"log10_prefactor_per_second_at_250_C": 17.6, "log10_rate_constant_per_second": {"r²SCAN+rVV10": [9.9, 11.4, 12.3], "rev-vdW-DF2": [11.3, 12.5, "at once"], "optB88-vdW": [7.5, 9.5, 10.8], "HSE06-D3(BJ)": [8.3, 10.1, 11.3], "ωB97M-V": [9.6, 11.1, 12.2], "spread": [3.8, 3.0, null]}}}, "fastest_reaction_by_r²SCAN+rVV10_at_250_C": {"equation": "Mo(CO)₆ → Mo(CO)₅* + CO", "sort": "loss of its CO to the gas", "lengths_at_its_top_Å": {"Mo–C, parting": 3.02, "Mo–O, forming": 2.88}, "reaction_energy_with_the_by_product_in_the_gas_eV": {"r²SCAN+rVV10": 0.25, "rev-vdW-DF2": 0.41, "optB88-vdW": 0.06, "HSE06-D3(BJ)": 0.16, "ωB97M-V": 0.05, "spread": "0.36 eV (144%)"}, "desorption_barrier_of_the_by_product_eV": {"r²SCAN+rVV10": 0.11, "rev-vdW-DF2": 0.09, "optB88-vdW": 0.14, "HSE06-D3(BJ)": 0.12, "ωB97M-V": 0.11, "spread": "0.05 eV (45%)"}, "vibrations": "calculated", "log10_prefactor_per_second_at_250_C": 13.3}}}, "inhibitor_on_the_clean_surfaces": {"TiN(100)": {"whole_molecule": {"held_by": "1 bond between its S and the face's Ti", "shortest_distances_Å": {"its S to the face's Ti": 2.68}, "bader_charge_of_the_bound_molecule_e": -0.04, "binding_energy_eV": {"r²SCAN+rVV10": -1.06, "rev-vdW-DF2": -0.93, "optB88-vdW": -1.07, "spread": "0.14 eV (13%)"}, "vibrations": "calculated", "desorption": {"log10_prefactor_per_second_at_250_C": 17.6, "log10_rate_constant_per_second": {"r²SCAN+rVV10": [6.0, 8.3, 9.8], "rev-vdW-DF2": [7.6, 9.6, 10.8], "optB88-vdW": [5.9, 8.2, 9.7], "spread": [1.7, 1.4, 1.1]}}}, "fastest_reaction_by_r²SCAN+rVV10_at_250_C": {"equation": "BuSH → SBu* + H*, by S–H scission, with the H going to the face's N", "doubts": ["Some of these results are doubtful; see the notes after them."], "sort": "scission of its S–H bond at the face's N", "lengths_at_its_top_Å": {"S–H, parting": 1.55, "H–N, forming": 1.45}, "bader_charge_of_the_gas's_atoms_at_its_end_e": -0.27, "vibrations": "calculated and estimated", "log10_prefactor_per_second_at_250_C": 13.4, "notes_on_the_results": {"doubts": ["By r²SCAN+rVV10 at 250 °C its H could return within a second, so its rate holds only if that H is carried off."]}}, "other_reactions": [{"equation": "BuSH → SBu* + H*, by S–H scission, on the face's metal atoms"}, {"equation": "BuSH → SH* + C₄H₉*"}]}, "SiO₂": {"cell": "1.45 nm², 101 atoms before the gas, 1×1 k-points and 540 eV", "whole_molecule": {"held_by": "2 hydrogen bonds between its S and the face's H", "shortest_distances_Å": {"its S to the face's H": 2.17}, "bader_charge_of_the_bound_molecule_e": 0.09, "binding_energy_eV": {"r²SCAN+rVV10": -0.94, "rev-vdW-DF2": -0.9, "optB88-vdW": -1.14, "HSE06-D3(BJ)": -1.03, "ωB97M-V": -0.94, "spread": "0.24 eV (26%)"}, "vibrations": "calculated", "desorption": {"log10_prefactor_per_second_at_250_C": 17.4, "log10_rate_constant_per_second": {"r²SCAN+rVV10": [7.6, 9.5, 10.8], "rev-vdW-DF2": [8.1, 9.9, 11.1], "optB88-vdW": [5.2, 7.5, 9.1], "HSE06-D3(BJ)": [6.5, 8.6, 10.0], "ωB97M-V": [7.6, 9.5, 10.8], "spread": [2.9, 2.4, 2.0]}}}, "fastest_reaction_by_r²SCAN+rVV10_at_250_C": {"equation": "OH* + BuSH → SBu* + H₂O", "sort": "condensation of its S–H with the face's O–H group", "lengths_at_its_top_Å": {"S–H, parting": 1.68, "Si–O, parting": 1.74, "H–O, forming": 1.16, "Si–S, forming": 2.47}, "desorption_barrier_of_the_by_product_eV": {"r²SCAN+rVV10": 0.2, "rev-vdW-DF2": 0.06, "optB88-vdW": 0.13, "HSE06-D3(BJ)": 0.06, "ωB97M-V": 0.17, "spread": "0.14 eV (70%)"}, "vibrations": "calculated", "log10_prefactor_per_second_at_250_C": 11.9}, "other_reactions": [{"equation": "BuSH → SBu* + H*, by S–H scission, opening one of the face's Si–O bonds", "notes_on_the_results": {"doubts": ["At 250 °C its product mostly falls back.", "A path with a saddle 0.12 eV lower was passed over, for its poorer product or its other stages."]}}]}}, "inhibitor_layers": {"TiN(100)": {"form": "a layer of C₄H₉S from BuSH, held by S–Ti bonds (BuSH → C₄H₉S* + ½ H₂)", "doubts": ["Some of these results are doubtful; see the notes after them."], "molecules_in_the_cell": 10, "molecules_per_nm2": 5.6, "height_Å": 7.6, "bonds_to_the_face": {"S–Ti": {"for_each_molecule": 1.8, "mean_Å": 2.59}}, "share_of_the_face_hidden_from_above": 1.0, "widest_opening_from_above_Å": 0.1, "widest_opening_with_one_missing_Å": 0.3, "energy_of_adding_the_first_eV": {"r²SCAN+rVV10": -1.57, "rev-vdW-DF2": -1.33, "optB88-vdW": -1.49, "spread": "0.24 eV (15%)"}, "loss_by_heat": {"equation": "C₄H₉S* → C₄H₉* + S*", "doubts": ["Like thiolates on this face pass their alkyl to a neighbour's S, over far lower tops. No such path was calculated here, so the layer may go sooner than this.", "Some of these results are doubtful; see the notes after them."], "reaction_energy_eV": {"r²SCAN+rVV10": 2.25, "rev-vdW-DF2": 2.47, "optB88-vdW": 2.38, "spread": "0.22 eV (10%)"}, "vibrations": "calculated and estimated", "notes_on_the_results": {"doubts": ["By r²SCAN+rVV10 at 250 °C its product mostly falls back, so its rate of crossing is an upper limit on its decomposing by this path.", "A stretch of its way has no located saddle, and a higher one may lie there.", "In C₄H₉S* → C₄H₉* + S* nothing was followed to the gas. Its products lie where the path ended, which may be far above their lowest places. So the molecule may decompose nearly as fast as it crosses that top.", "The layer is crowded, in that its weakest molecule gains up to 0.6 eV less than a lone one in r²SCAN+rVV10. Any one molecule's loss can relieve that, so a fast loss may only thin the layer."]}}, "loss_by_H₂": {"equation": "C₄H₉S* + H₂ → BuSH + H* (one of its paths)", "doubts": ["Some of these results are doubtful; see the notes after them."], "vibrations": "calculated", "notes_on_the_results": {"doubts": ["A stretch of its way has no located saddle, and a higher one may lie there.", "This is of H₂'s binding. No bound state of the whole molecule was found.", "The layer is crowded, in that its weakest molecule gains up to 0.6 eV less than a lone one in r²SCAN+rVV10. Any one molecule's loss can relieve that, so a fast loss may only thin the layer."]}}, "notes_on_the_results": {"doubts": ["The program warned of the cell with 8 molecules (density in vacuum).", "The program warned of the cell with 10 molecules (density in vacuum).", "The program warned of the cell with 11 molecules (density in vacuum)."]}}, "SiO₂": {"form": "a layer of C₄H₉S from BuSH, held by S–Si bonds, in place of some of the face's OH (BuSH + OH* → C₄H₉S* + H₂O)", "molecules_in_the_cell": 5, "molecules_per_nm2": 3.4, "height_Å": 3.5, "bonds_to_the_face": {"S–Si": {"for_each_molecule": 1.0, "mean_Å": 2.11}}, "share_of_the_face_hidden_from_above": 0.94, "widest_opening_from_above_Å": 1.6, "widest_opening_with_one_missing_Å": 2.4, "face's_protons_left_in_the_cell": {"O–H": 1}, "energy_of_adding_the_first_eV": {"r²SCAN+rVV10": 0.24, "rev-vdW-DF2": 0.19, "optB88-vdW": 0.06, "HSE06-D3(BJ)": 0.06, "ωB97M-V": 0.2, "spread": "0.18 eV (75%)"}, "notes_on_the_results": {"doubts": ["By r²SCAN+rVV10 this form wouldn't be taken up in 100 s at 100 Pa and then stay for a second, between 100 and 300 °C, so the layer may not form.", "At 200 °C, with the inhibitor at 100 Pa and what it gives off at 0.1 Pa, this layer's free energy is about 1.7 eV a cell above that of the clean face, by r²SCAN+rVV10 and a lone molecule's thermal terms. So it would fill only with more of the inhibitor, or less of that gas."]}}}, "precursor_on_a_full_layer": {"TiN(100)": {"cell": "1.78 nm², with 300 atoms in the slab and its layer, 2×2 k-points and a cutoff of 540 eV", "not_searched": ["The clean face's reaction Mo(CO)₆ → MoC₆O₆*, with new covalent bonds wasn't searched here."], "whole_molecule": {"held_by": "no bond or hydrogen bond, going by distances", "shortest_distances_Å": {"its O to an inhibitor's H": 2.52}, "height_of_its_Mo_above_the_undisturbed_layer's_highest_heavy_atom_Å": 4.0, "bader_charge_of_the_bound_molecule_e": -0.02, "binding_energy_eV": {"r²SCAN+rVV10": -0.31, "rev-vdW-DF2": -0.25, "optB88-vdW": -0.42, "spread": "0.17 eV (55%)"}, "vibrations": "estimated", "desorption": {"log10_rate_constant_per_second": {"r²SCAN+rVV10": ["at once", "at once", "at once"], "rev-vdW-DF2": ["at once", "at once", "at once"], "optB88-vdW": [12.7, "at once", "at once"]}}}, "notes_on_the_results": {"doubts": ["The search met a form of the layer that lies 0.61 eV below the one that it was given, and its energies count from that."]}}, "SiO₂": "It wasn't calculated, since this layer isn't shown to stay at any of these temperatures, by any of the methods."}, "precursor_on_a_layer_with_one_molecule_missing": {"TiN(100)": {"cell": "1.78 nm², with 286 atoms in the slab and its layer, 2×2 k-points and a cutoff of 540 eV", "not_searched": ["The clean face's reaction Mo(CO)₆ → MoC₆O₆*, with new covalent bonds wasn't searched here."], "whole_molecule": {"held_by": "no bond or hydrogen bond, going by distances", "shortest_distances_Å": {"its O to an inhibitor's H": 2.43}, "height_of_its_Mo_above_the_undisturbed_layer's_highest_heavy_atom_Å": 2.5, "bader_charge_of_the_bound_molecule_e": -0.02, "binding_energy_eV": {"r²SCAN+rVV10": -0.41, "rev-vdW-DF2": -0.31, "optB88-vdW": -0.56, "spread": "0.25 eV (61%)"}, "vibrations": "estimated", "desorption": {"log10_rate_constant_per_second": {"r²SCAN+rVV10": [12.9, "at once", "at once"], "rev-vdW-DF2": ["at once", "at once", "at once"], "optB88-vdW": [11.1, 12.1, 12.8]}}}, "fastest_reaction_by_r²SCAN+rVV10_at_250_C": {"equation": "[C₄H₉S]* + Mo(CO)₆ → [C₄H₉S]Mo(CO)₅* + CO, where the inhibitor's group is in square brackets", "doubts": ["Some of these results are doubtful; see the notes after them."], "sort": "an attack at a lone pair of the inhibitor's S", "lengths_at_its_top_Å": {"Mo–C, parting": 2.48, "Mo–S, forming": 3.39}, "reaction_energy_with_the_by_product_in_the_gas_eV": {"r²SCAN+rVV10": 0.97, "rev-vdW-DF2": 1.34, "optB88-vdW": 0.98, "spread": "0.37 eV (38%)"}, "desorption_barrier_of_the_by_product_eV": "The products lie under 0.1 eV higher apart than where the path ended, which may be a strained state.", "vibrations": "estimated", "log10_prefactor_per_second_at_250_C": 9.4, "notes_on_the_results": {"doubts": ["Its saddle wasn't followed down to the reactants and the products.", "The search met a form of the layer that lies 0.19 eV below the one that it was given, and its energies count from that."]}}, "notes_on_the_results": {"doubts": ["The search met a form of the layer that lies 0.19 eV below the one that it was given, and its energies count from that."]}}, "SiO₂": "It wasn't calculated, since this layer isn't shown to stay at any of these temperatures, by any of the methods."}, "comparison": {"about": "These are calculated steps on ideal slabs, and no forecast of whether or where a film grows, even where the methods agree. A rule that we built on such steps called 22 of 50 published cases of selective deposition rightly (44%), where always saying “no selectivity” gets 25. What follows comes from the same states as the rates above. The precursor's uptake is how often an empty site gains it for at least a second. Where the bound molecule stays that long, every collision is assumed to count, less any that a calculated saddle before that state turns back. Otherwise it's the collisions times the chance of its likeliest reaction that leaves its central atom there. It has a range where a product can fall back or carry that atom off, or where the whole molecule, if it ignored its neighbours, would fill most sites but leaves within a second, as the further step that uses that state up takes a second or no time. Where r²SCAN+rVV10 has a by-product leave within that second, its calculated exit is the further step, and gives no range. By our own criterion the inhibitor stays where a lone molecule takes the layer's form within 100 s at 100 Pa, and then can't return to the gas within a second. A form that loses an H to a metal, or an acidic one to a bare metallic nitride's N or a metal's adsorbed O (whose hop to the metal is assumed), stays instead unless it's over 0.2 eV uphill in free energy, with that H adsorbed or gone as H₂ at 0.1 Pa, and always where we lack the H's energy. The layer is then taken to be complete, unless heat removes one of its molecules, or takes one over the top of a scission on a metal (other than a β hydrogen's), within a second, which may only thin it, and the precursor then has no rate. Nor has it where a form that wouldn't last crosses such a top, or loses one of two fragments other than H, sooner than it returns to the gas. Otherwise, where no form stays the surface is taken to be clean, though a few molecules may still break there, and where only another form does, whose layer wasn't calculated, the precursor has no rate. A layer is full by our own cut-off on what a further molecule gains, and a missing molecule's site is as it was before the inhibitor came. Further bonds, cross-links and reactions of a molecule's leftover ligands are left out, and only a few sorts of loss were searched. A form that has given off a by-product is assumed not to return, though on a hydroxylated oxide it might, by taking a neighbouring OH's proton.", "the_inhibitor's_fate": {"TiN(100)": {"note": "These leave out a possible way of decomposing, which wasn't searched.", "r²SCAN+rVV10": ["stays", "stays", "stays"], "rev-vdW-DF2": ["stays", "stays", "stays"], "optB88-vdW": ["stays", "stays", "stays"]}, "SiO₂": {"r²SCAN+rVV10": ["reacts too slowly to stay", "reacts too slowly to stay", "reacts too slowly to stay"], "rev-vdW-DF2": ["reacts too slowly to stay", "reacts too slowly to stay", "reacts too slowly to stay"], "optB88-vdW": ["reacts too slowly to stay", "reacts too slowly to stay", "reacts too slowly to stay"], "HSE06-D3(BJ)": ["reacts too slowly to stay", "reacts too slowly to stay", "reacts too slowly to stay"], "ωB97M-V": ["reacts too slowly to stay", "reacts too slowly to stay", "reacts too slowly to stay"]}}, "log10_of_the_precursor's_uptake_on_TiN(100)_over_that_on_SiO₂": {"without the inhibitor": {"r²SCAN+rVV10": [9.9, 8.8, 7.8], "rev-vdW-DF2": [11.5, "7.5 to 9.5", "3.9 to 7.8"], "optB88-vdW": [7.1, 6.4, "3.2 to 6.1"], "spread": [4.4, 3.1, 4.6]}}, "at_250_C": {"the inhibitor": "By r²SCAN+rVV10, on TiN(100) the inhibitor stays, and on SiO₂ it reacts too slowly to stay. On TiN(100) the layer's form lasts only if the H that it loses is carried off. On TiN(100) the layer may decompose far sooner than calculated, by a scission that wasn't searched.", "without the inhibitor": "By r²SCAN+rVV10, on TiN(100) the precursor is taken up by reacting (Mo(CO)₆ → Mo(CO)₅* + CO* (one of its paths)), at about 10^4 s⁻¹. On TiN(100) part of that reaction's way has no calculated top, so the rate may be too high. On SiO₂ the precursor is taken up by reacting (Mo(CO)₆ → Mo(CO)₅* + CO), at about 10^-5 s⁻¹. Its calculated uptake is at least tenfold faster on TiN(100) by all 3 methods."}}, "run_times": {"about": "Measured hours of all the calculations that this pair draws on, most of which other records share. A card is a GPU.", "programs": ["dft", "dft", "PET-MAD-S 1.6.0", "simple-dftd3 1.7"], "r²SCAN+rVV10": {"core_hours": 2547.71}, "rev-vdW-DF2": {"core_hours": 174.26}, "optB88-vdW": {"core_hours": 220.13}, "HSE06-D3(BJ)": {"core_hours": 0.18, "card_hours": 0.11}, "ωB97M-V": {"core_hours": 0.58, "card_hours": 0.2}, "searches, and other runs": {"core_hours": 939.48, "card_hours": 0.26}}}